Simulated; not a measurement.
{"material": "amorphous Hf₀.₈Y₀.₂O₁.₉ on GaN", "family": "amorphous insulators on GaN and silicon carbide", "design": {"channel": "GaN", "host": "Hf", "guest": "Y", "share": 0.2, "nitrogen": 0}, "what": "one cell of amorphous Hf₀.₈Y₀.₂O₁.₉", "formula": "Hf24Y6O57", "method": "Quenched from the melt with the learned potential PET-MAD, which also gave the vibrations, and relaxed with its cell in r²SCAN (our DFT code). The gap with vibrations is from one snapshot, so its difference from the gap at rest is noisy. A gap is at Γ. It passes over one filled level for every 20 anions, and up to as many empty ones that are spread over fewer than ten atoms. The optical permittivity is from r²SCAN in VASP.", "check_against_measurements": {"summary": "Barriers for holes were compared with 18 photoemission values from three groups, mostly of simple oxides on GaN. A change of insulator within one group's values was 0.63 eV off, against 1.03 eV for predicting no change, but among the metal oxides alone it was hardly better than predicting no change. Barriers for electrons failed the same check (1.6 eV off, no better than no change), and oxynitrides, the interface's own dipole and the other properties are unchecked.", "properties": {"barrier for holes": {"bar": "missed, with an error in a change of 0.63 eV, where 0.5 was allowed and predicting no change gives 1.03", "least_change_taken_as_resolved": "0.65 eV"}}, "failed": {"barrier for electrons": "an error in a change of 1.63 eV, against a bar of 0.50 and 1.60 for predicting no change"}}, "known_limit": "Against 12 measured cases on GaN and SiC, ten of this method's conduction edges were within about 0.8 eV, as often high as low. MgO's was about 3 eV too low, and that of an oxide of Al and Ti 1.5 eV too high. So a change in the barrier for electrons between insulators was no better than predicting none.", "caveats": ["By our own rule, a cell is partly crystallised if its cations' strongest Bragg peak is over half a perfect crystal's. Glassy ones have 0.15 to 0.4 of it, and some lie between.", "The hybrid's gaps of these glasses can miss those of real films by about 2 eV either way. Silica's is 9.9 eV against a measured 8.9 (Afanas'ev and Stesmans, 2000), and MgO's barriers on GaN are 2.3 eV for holes and 0.1 for electrons, against a measured 1.2 and 2.8 (Supardan and colleagues, 2019)."], "quench_ps": 13.8, "partly_crystallised": true, "density_g_cm3": 8.553, "optical_permittivity_zz": 4.242, "gap_ev": {"r2scan": 4.53, "hse06": 5.632, "dielectric_dependent_pbe0": 6.262, "dielectric_dependent_pbe0_with_vibrations": 6.224}, "cations": {"Hf": {"anions_around": 6.375, "median_bond_angstrom": 2.108}, "Y": {"anions_around": 8.0, "median_bond_angstrom": 2.358}}, "largest_force_left_ev_angstrom": 0.027, "structure_from_learned_potential": {"lattice_angstrom": [[10.371, 0.0, 0.0], [0.0, 10.371, 0.0], [0.0, 0.0, 10.371]], "sites_fractional": [["O", 0.551, 0.7685, 0.3742], ["Hf", 0.3462, 0.0638, 0.8151], ["O", 0.8476, 0.8631, 0.7937], ["O", 0.0303, 0.467, 0.3302], ["Hf", 0.5396, 0.2495, 0.6402], ["O", 0.9169, 0.3332, 0.1293], ["O", 0.9398, 0.8298, 0.0236], ["O", 0.9511, 0.1043, 0.8354], ["Hf", 0.2702, 0.0773, 0.1433], ["O", 0.4654, 0.226, 0.834], ["Hf", 0.2752, 0.7435, 0.7038], ["Hf", 0.7748, 0.7557, 0.9711], ["O", 0.4335, 0.0396, 0.0009], ["O", 0.6267, 0.084, 0.1673], ["Y", 0.0668, 0.917, 0.8457], ["Hf", 0.8151, 0.7078, 0.666], ["O", 0.9278, 0.5771, 0.7664], ["Hf", 0.5181, 0.8798, 0.5459], ["O", 0.2106, 0.6717, 0.2236], ["O", 0.9789, 0.0724, 0.5453], ["O", 0.4722, 0.5249, 0.2222], ["O", 0.1079, 0.8405, 0.6422], ["Hf", 0.5333, 0.2401, 0.0165], ["O", 0.7298, 0.8599, 0.5556], ["O", 0.8948, 0.3383, 0.6425], ["Y", 0.7708, 0.4284, 0.4991], ["Hf", 0.1583, 0.9796, 0.5075], ["O", 0.3394, 0.6033, 0.8642], ["O", 0.1831, 0.082, 0.3299], ["O", 0.7321, 0.1998, 0.9555], ["O", 0.1554, 0.2457, 0.1432], ["Hf", 0.2754, 0.407, 0.5612], ["Hf", 0.5362, 0.9114, 0.1187], ["O", 0.3845, 0.2444, 0.513], ["Hf", 0.7859, 0.1871, 0.1723], ["O", 0.5742, 0.4435, 0.9603], ["O", 0.1138, 0.5446, 0.0273], ["Hf", 0.7881, 0.044, 0.483], ["O", 0.4327, 0.4304, 0.6657], ["O", 0.1951, 0.0807, 0.6867], ["O", 0.1871, 0.1032, 0.9454], ["O", 0.169, 0.8971, 0.0957], ["O", 0.5937, 0.0335, 0.4445], ["Hf", 0.0434, 0.2309, 0.6805], ["O", 0.1772, 0.5813, 0.6388], ["O", 0.0002, 0.352, 0.8777], ["O", 0.4754, 0.0268, 0.6748], ["O", 0.6543, 0.3998, 0.7095], ["Y", 0.1005, 0.6519, 0.4238], ["O", 0.716, 0.1183, 0.6661], ["Hf", 0.5155, 0.5543, 0.7836], ["Hf", 0.1064, 0.5194, 0.8222], ["O", 0.399, 0.2361, 0.1509], ["O", 0.933, 0.7023, 0.244], ["O", 0.8267, 0.919, 0.3263], ["O", 0.6255, 0.291, 0.4707], ["O", 0.6693, 0.7427, 0.139], ["O", 0.8145, 0.5597, 0.0322], ["Hf", 0.765, 0.0446, 0.832], ["Hf", 0.9719, 0.5282, 0.158], ["O", 0.6637, 0.9212, 0.955], ["O", 0.3235, 0.8538, 0.52], ["Y", 0.0507, 0.2517, 0.3261], ["Hf", 0.2394, 0.7159, 0.0314], ["Hf", 0.7574, 0.7269, 0.3731], ["Hf", 0.0344, 0.2112, 0.0035], ["O", 0.1897, 0.3564, 0.7377], ["Hf", 0.3916, 0.6683, 0.3012], ["O", 0.0872, 0.8568, 0.3749], ["O", 0.3065, 0.5553, 0.433], ["O", 0.1254, 0.2925, 0.5119], ["Y", 0.495, 0.1866, 0.3358], ["O", 0.6877, 0.6144, 0.5506], ["Y", 0.7979, 0.4203, 0.8508], ["O", 0.6452, 0.3265, 0.1739], ["O", 0.752, 0.5387, 0.3019], ["O", 0.4098, 0.987, 0.2479], ["O", 0.1284, 0.7158, 0.8597], ["Hf", 0.6403, 0.5193, 0.1418], ["Hf", 0.9935, 0.888, 0.2067], ["O", 0.6909, 0.6487, 0.8219], ["O", 0.4147, 0.7569, 0.1034], ["O", 0.4741, 0.7247, 0.6781], ["O", 0.8383, 0.1957, 0.3566], ["O", 0.9077, 0.6743, 0.4981], ["O", 0.2971, 0.8786, 0.8449], ["O", 0.9438, 0.0754, 0.1241]]}, "structure_after_r2scan": {"lattice_angstrom": [[10.726, 0.026, 0.179], [0.026, 10.206, 0.028], [0.179, 0.028, 10.164]], "sites_fractional": [["O", 0.5542, 0.7787, 0.3661], ["Hf", 0.342, 0.0686, 0.8132], ["O", 0.8534, 0.863, 0.7848], ["O", 0.0084, 0.4614, 0.3388], ["Hf", 0.5403, 0.2498, 0.6385], ["O", 0.9098, 0.3275, 0.1287], ["O", 0.9371, 0.8393, 0.0178], ["O", 0.957, 0.1023, 0.8384], ["Hf", 0.2728, 0.0815, 0.145], ["O", 0.4624, 0.2293, 0.8359], ["Hf", 0.2824, 0.7376, 0.7027], ["Hf", 0.7811, 0.755, 0.9685], ["O", 0.4325, 0.0334, 0.997], ["O", 0.6218, 0.0853, 0.1616], ["Y", 0.0735, 0.9133, 0.8464], ["Hf", 0.8103, 0.7091, 0.6608], ["O", 0.9237, 0.5837, 0.7681], ["Hf", 0.5187, 0.8855, 0.5406], ["O", 0.2177, 0.6601, 0.2307], ["O", 0.9818, 0.0757, 0.5356], ["O", 0.4814, 0.5305, 0.2431], ["O", 0.1159, 0.8318, 0.6422], ["Hf", 0.5356, 0.238, 0.0147], ["O", 0.72, 0.8605, 0.5562], ["O", 0.8974, 0.3368, 0.638], ["Y", 0.7746, 0.4213, 0.4894], ["Hf", 0.16, 0.972, 0.5056], ["O", 0.3542, 0.6109, 0.8719], ["O", 0.1781, 0.0746, 0.3261], ["O", 0.733, 0.2027, 0.9534], ["O", 0.1517, 0.2491, 0.1493], ["Hf", 0.28, 0.403, 0.5699], ["Hf", 0.5345, 0.9103, 0.1189], ["O", 0.3866, 0.2412, 0.5167], ["Hf", 0.7822, 0.1827, 0.173], ["O", 0.5743, 0.4447, 0.9626], ["O", 0.1014, 0.5405, 0.0334], ["Hf", 0.7888, 0.0431, 0.4852], ["O", 0.4341, 0.4318, 0.6691], ["O", 0.191, 0.0781, 0.6844], ["O", 0.1894, 0.1041, 0.9491], ["O", 0.1692, 0.8895, 0.0939], ["O", 0.6028, 0.0448, 0.4436], ["Hf", 0.0439, 0.2311, 0.68], ["O", 0.1763, 0.5768, 0.646], ["O", 0.9909, 0.3496, 0.8758], ["O", 0.4723, 0.0341, 0.6696], ["O", 0.6547, 0.3993, 0.7073], ["Y", 0.0975, 0.64, 0.4281], ["O", 0.7172, 0.1182, 0.6694], ["Hf", 0.5203, 0.5564, 0.7824], ["Hf", 0.0916, 0.5203, 0.8246], ["O", 0.3976, 0.2396, 0.1476], ["O", 0.9316, 0.7046, 0.2363], ["O", 0.8294, 0.9222, 0.3248], ["O", 0.6173, 0.3052, 0.466], ["O", 0.6693, 0.7412, 0.1364], ["O", 0.8115, 0.5568, 0.0272], ["Hf", 0.7755, 0.0449, 0.8334], ["Hf", 0.9552, 0.5227, 0.162], ["O", 0.6702, 0.9231, 0.9545], ["O", 0.3287, 0.852, 0.5119], ["Y", 0.0418, 0.2432, 0.3362], ["Hf", 0.2448, 0.7064, 0.0372], ["Hf", 0.7564, 0.7267, 0.3674], ["Hf", 0.038, 0.2132, 0.0079], ["O", 0.1861, 0.3518, 0.7467], ["Hf", 0.39, 0.6767, 0.3123], ["O", 0.086, 0.848, 0.3754], ["O", 0.3056, 0.558, 0.444], ["O", 0.1334, 0.2966, 0.5101], ["Y", 0.4979, 0.1954, 0.333], ["O", 0.6922, 0.6133, 0.5391], ["Y", 0.7946, 0.4164, 0.8469], ["O", 0.6442, 0.325, 0.1762], ["O", 0.7599, 0.5366, 0.2911], ["O", 0.4092, 0.9921, 0.2522], ["O", 0.1389, 0.7103, 0.8653], ["Hf", 0.6362, 0.5212, 0.1419], ["Hf", 0.998, 0.8878, 0.2051], ["O", 0.6892, 0.6517, 0.8204], ["O", 0.4131, 0.7576, 0.1101], ["O", 0.4772, 0.726, 0.6713], ["O", 0.8287, 0.2026, 0.3613], ["O", 0.9062, 0.684, 0.4926], ["O", 0.2964, 0.8812, 0.8359], ["O", 0.946, 0.0777, 0.13]]}, "run_times": ["r²SCAN and HSE06 on the channel's crystal in our DFT code (4 atoms): 11 s on 16 vCPUs (Intel Xeon).", "melt, quench and vibrations of the glass with PET-MAD, 6 runs (87 atoms): 1,227 to 1,283 s each on 4 vCPUs (AMD EPYC).", "r²SCAN relaxation of the glass in our DFT code, 6 runs (87 atoms): 89 to 566 s each on 16 vCPUs (AMD EPYC, Intel Xeon).", "levels of the glass in our DFT code, once with HSE06 and twice with dielectric-dependent PBE0, 6 runs (87 atoms): 328 to 394 s each on 16 vCPUs (AMD EPYC).", "melt and quench of the insulator on the channel with PET-MAD, 10 runs (293 atoms): 897 to 1,518 s each on 16 vCPUs (AMD EPYC, Intel Xeon).", "r²SCAN relaxation of the stack in our DFT code, 10 runs (383 atoms): 543 to 1,703 s each on 16 vCPUs (Intel Xeon)."]}